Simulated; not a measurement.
{"formula": "CdCr2Se4", "space_group": "Fd-3m", "property": "the elastic constants, and the bulk, shear and Young's moduli", "method": {"name": "small strains, starting from the crystal as relaxed in optB88-vdW", "program": "VASP 6.6.1", "run_in": "optB88-vdW", "as_run": ["VASP strained the relaxed crystal, in optB88-vdW."], "in_general": "The cell is strained slightly along each independent direction, its atoms are relaxed, and the elastic constants are read from the stresses, in the ground state's own method and magnetic order. The moduli are Hill's means for a dense polycrystal at 0 K. They say how a perfect crystal gives at first, and nothing of when it yields or breaks. Our DFT code, VASP or ABINIT gives the forces and stresses, and our own scripts fit the constants to them. Outside our DFT code they also relax the atoms, and they correct VASP's stress for its cutoff."}, "notes": ["VASP strained the relaxed crystal, in optB88-vdW."], "structure": {"origin_choice": 2, "cell": {"a": 10.848}, "sites": [["Cd", "8a", 0.125, 0.125, 0.125], ["Cr", "16d", 0.5, 0.5, 0.5], ["Se", "32e", 0.2651, 0.2651, 0.2651]], "relaxed_in": "optB88-vdW", "starting_structure": "a measured one from the Crystallography Open Database"}, "values": {"bulk_modulus_in_GPa": 69, "shear_modulus_in_GPa": 24, "Young's_modulus_in_GPa": 65}, "notes_on_the_results": {"notes": ["Elastic constants in GPa (atoms relaxed under strains of about 1%): C₁₁ = 89.4, C₁₂ = 58.3, C₄₄ = 32.6.", "A polycrystal, by Hill's mean: bulk modulus 68.7 GPa, shear modulus 24.2 GPa, Young's modulus 65.0 GPa, Poisson's ratio 0.34."]}, "run_times": {"this_calculation": ["The learned potential PET-OMat, finite-difference Hessian to precondition DFT's relaxation, 3 runs (14 atoms): 12 to 13 s each on 4 vCPUs (AMD EPYC), summing to 38 s.", "VASP, optB88-vdW relaxation in a fixed cell for the elastic constants, 3 runs (14 atoms, 8×8×8 k-mesh, spin-polarised): from 9.0 min (2 steps) to 40 min (3 steps) on 16 vCPUs (AMD EPYC), summing to 87 min.", "Together these used 23 vCPU-hours."]}}